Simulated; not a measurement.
{"molecule": "NbMe2", "what": "The cross section and rate for the ionisation of dimethylniobium by electrons, with its polarisability, in the gas", "formula": "C2H6Nb", "ligands": {"Me": "methyl"}, "about": "Each species is calculated as one molecule in vacuum, in its lowest form found. Molecules are chosen to fill series, and some have never been made.", "series": ["The ions of MMe2, in the gas", "The ions of NbX2, in the gas", "The ions of NbMeₙ, in the gas"], "method": {"structure": "The lowest form found of the neutral, a quartet, from starts that the learned potential OrbMol-v2 proposed. It was relaxed in ωB97X-D3(BJ), in PySCF.", "cross_section": "The binary-encounter-Bethe (BEB) model of Kim and Rudd (Phys. Rev. A 50, 3954), a formula with no fitted constant, on the binding and kinetic energies of Hartree–Fock orbitals from PySCF 2.15.1. Those are in def2-TZVP. The level with the largest share (62%) of the orbital that ωB97X-D3(BJ)'s ion lacks is moved to ωB97M-V's vertical ionisation energy, as is any that lies above that, and the others keep Hartree–Fock's energies, which are often too deep. The rates depend strongly on those levels, so they're rougher than the peak. It's the total over all the ions that a collision gives, but leaves out excitation followed by autoionisation. Orbitals of like energies are listed together. Atoms beyond Ne have that basis uncontracted, and SBKJC core potentials, after Huo and Kim (Chem. Phys. Lett. 319, 576). Ionisation from those cores is left out.", "on_G₀W₀'s_levels": "The same sum, on ωB97X-D3(BJ)'s orbitals in that basis, with their binding energies from PySCF's G₀W₀ (density-fitted, by analytic continuation), and with no level moved. Each estimates a band of the photoelectron spectrum, without spin–orbit coupling, though beyond about 20 eV a real band often breaks up into satellites. Levels that DFT puts deeper than 40 eV only keep DFT's energies, and are marked so. A level's make-up is Löwdin's, in the free atoms' orbitals. Each spin has levels of its own, which only roughly stand for the ion's multiplets.", "dipole_and_polarisability": "ωB97M-V without its VV10 term, in PySCF, with all electrons in x2c-TZVPPall and diffuse functions. The polarisability is the electronic part alone, from the dipole in small static fields."}, "checks_against_measurements": ["On 1 measured peak cross section of a transition metal's compound, BEB on Hartree–Fock's levels is off by 0.30 Å² (2.0%), but that is too few to judge. BEB on G₀W₀'s levels is off by 9.7%.", "The rates, and the cross sections away from the peak, aren't checked.", "On 23 measured first photoelectron bands of transition metals' compounds (mostly closed shells), G₀W₀ is off by a mean of 0.25 eV (2.6%) and at most 0.7 eV, which passes the limit of 5% that was set beforehand. Their deeper levels aren't checked.", "On 16 measured polarisabilities (of hydrides, halides, three metallocenes and OsO4), ωB97M-V is off by a mean of 0.31 Å³ (3.6%), which passes the limit of 6% that was set beforehand, as do its trends. It had no case like this one, so this counts as unchecked."], "vertical_ionisation_energy_eV": {"ωB97M-V": 6.84, "PBE0-D3(BJ)": 6.9, "r²SCAN-D4": 6.87, "B2GP-PLYP-D3(BJ)": 6.84, "CCSD(T)": 6.92}, "Hartree–Fock_orbitals_[binding_eV,kinetic_eV,electrons]": [[7.8, 23.7, 1, "moved to the ionisation energy"], [8.7, 42.7, 1], [8.9, 43.6, 1], [10.0, 34.2, 2], [10.9, 30.3, 1], [11.1, 33.9, 1], [14.3, 24.8, 7], [14.6, 24.9, 1], [24.4, 33.1, 4], [42.2, 46.3, 2], [43.8, 45.0, 1], [46.1, 45.2, 1], [47.1, 44.6, 2], [72.6, 31.1, 1], [75.6, 30.5, 1], [304.1, 435.9, 4]], "BEB_cross_section_Å²": {"8 eV": 0.233, "10 eV": 0.799, "12 eV": 1.77, "15 eV": 3.33, "20 eV": 6.21, "30 eV": 9.63, "50 eV": 12.0, "70 eV": 12.3, "100 eV": 11.7, "200 eV": 9.0, "500 eV": 5.19, "1000 eV": 3.12}, "its_peak": {"eV": 66, "Å²": 12.3}, "BEB_rate_coefficient_for_Maxwellian_electrons_m³_per_s": {"kT = 2 eV": {"value": 1e-15, "with_the_methods'_highest_and_lowest_ionisation_energies": [9.8e-16, 1e-15]}, "kT = 3 eV": {"value": 5.4e-15, "with_the_methods'_highest_and_lowest_ionisation_energies": [5.3e-15, 5.4e-15]}, "kT = 5 eV": {"value": 2.6e-14, "with_the_methods'_highest_and_lowest_ionisation_energies": [2.5e-14, 2.6e-14]}, "kT = 10 eV": {"value": 1.1e-13, "with_the_methods'_highest_and_lowest_ionisation_energies": [1e-13, 1.1e-13]}}, "on_G₀W₀'s_levels": {"G₀W₀_levels_[binding_eV,kinetic_eV,electrons,make-up]": [[7.0, 30.0, 1, "58% Nb 4d, 33% Nb 5s"], [7.2, 43.0, 1, "97% Nb 4d"], [7.3, 37.5, 1, "79% Nb 4d"], [9.3, 35.4, 1, "68% C 2p, 22% Nb 4d"], [9.5, 35.8, 1, "63% C 2p, 28% Nb 4d"], [10.0, 30.9, 1, "71% C 2p"], [10.2, 33.0, 1, "63% C 2p, 23% Nb 4d"], [13.6, 25.4, 8, "57% C 2p, 37% H 1s"], [21.4, 33.9, 4, "51% C 2s, 42% H 1s"], [38.3, 45.9, 2, "100% Nb 4p"], [40.1, 45.0, 1, "97% Nb 4p", "DFT's"], [41.2, 45.1, 3, "99% Nb 4p", "DFT's"], [64.8, 31.1, 1, "97% Nb 4s", "DFT's"], [66.3, 31.0, 1, "97% Nb 4s", "DFT's"], [278.4, 435.5, 4, "99% C 1s", "DFT's"]], "BEB_cross_section_Å²": {"8 eV": 0.342, "10 eV": 1.25, "12 eV": 2.5, "15 eV": 4.45, "20 eV": 7.58, "30 eV": 11.3, "50 eV": 13.8, "70 eV": 14.0, "100 eV": 13.2, "200 eV": 10.1, "500 eV": 5.76, "1000 eV": 3.46}, "its_peak": {"eV": 63, "Å²": 14.0}, "BEB_rate_coefficient_for_Maxwellian_electrons_m³_per_s": {"kT = 2 eV": 1.4e-15, "kT = 3 eV": 7.3e-15, "kT = 5 eV": 3.3e-14, "kT = 10 eV": 1.3e-13}, "agreement": "Its first level, at 7.03 eV, is 3% above ωB97M-V's vertical ionisation energy. Its peak is 14% above that on Hartree–Fock's levels, and its rate at kT = 3 eV is 35% above theirs."}, "in_ωB97M-V": {"dipole_moment_D": 0.92, "mean_polarisability_Å³": 13.6}, "atoms_in_ωB97X-D3(BJ)_Å": "Nb 0.000 0.000 0.000; C 0.858 -0.675 -1.856; H 0.456 -0.068 -2.683; H 1.937 -0.456 -1.799; H 0.739 -1.731 -2.111; C -0.967 -1.192 1.511; H -0.970 -2.276 1.364; H -2.015 -0.851 1.559; H -0.519 -0.973 2.492", "run_times": ["ωB97X-D3(BJ) relaxations of a neutral species, with its vibrations, and its single points in four functionals and with spin–orbit coupling, and its ions at that structure, its Hartree–Fock orbitals and its dipole in small fields, in PySCF (9 atoms): 926 s on 4 vCPUs (AMD EPYC).", "ωB97X-D3(BJ) single points of a neutral and its cation, with the neutral's Hartree–Fock orbitals and G0W0 levels, in PySCF (9 atoms): 45 s on 4 vCPUs (AMD EPYC)."]}